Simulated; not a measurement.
{"formula": "PtPuBr6", "space_group": "C2/m", "property": "refractive index and optical absorption", "method": {"name": "r²SCAN+rVV10 by independent particles, moved to HSE06's gap, without excitons, local fields, phonons or spin–orbit coupling", "program": "dft", "known_error": "We have no test on magnets, and in our tests on 54 other crystals with direct gaps over 1.2 eV, it missed the refractive index measured below the gap by 3% on average."}, "notes": ["Spin–orbit coupling, which is left out, splits a partly filled f shell, and may change the gap and this spectrum markedly.", "The onsets share the error of HSE06's gap. We have no test on such magnets, and in our tests on four magnetic dioxides of actinides HSE06 missed the measured gap by 0.3 eV on average.", "The remaining notes are on the crystal's structure and ground state.", "A partly filled 5f shell has several states in r²SCAN, and a calculation can end in one that is up to 0.1 eV per atom above the lowest, with another gap and another ranking of the magnetic orders.", "r²SCAN puts the filled 5f levels of plutonium too high and the empty ones too low, so the real gap may be much wider than r²SCAN's, as it was by 1.5 to 2 eV in our tests of three dioxides.", "r²SCAN+rVV10 can choose the wrong magnetic order, or give one to a crystal that really has none."], "caution": "Some of these results are doubtful; see the notes after them.", "values": {"refractive_index_at_long_wavelengths": 2.75, "electronic_permittivity": 8.07, "refractive_index_at_589_nm": 1.57, "refractive_index_at_589_nm_by_polarisation": {"at 33° from c": 0.14, "along b": 2.26, "at 56° from a": 2.31}, "birefringence_at_long_wavelengths": 1.537, "birefringence_at_589_nm": 2.167, "abbe_number": null, "onset_of_direct_absorption_at_1_per_μm_eV": 1.18, "onset_above_band_gap_eV": 0.02, "onset_of_direct_absorption_at_10_per_μm_eV": 1.2, "direct_absorption_at_589_nm_per_μm": 12, "efficiency_of_an_ideal_solar_cell_0.5_μm_thick_by_direct_absorption_percent": 32.8}, "structure": {"cell": {"a": 6.956, "b": 11.077, "c": 7.01, "beta": 112.71}, "sites": [["Pt", "2a", 0, 0, 0], ["Pu", "2d", 0, 0.5, 0.5], ["Br", "4i", 0.2746, 0, 0.7354], ["Br", "8j", 0.2087, 0.1632, 0.2234]], "relaxed_in": "r²SCAN+rVV10", "starting_structure": "a calculated one from the Alexandria database"}, "ground_state": {"method": "r²SCAN+rVV10", "program": "dft", "energy_above_hull_meV_per_atom": 88, "magnetic_order": "antiferromagnetic"}, "notes_on_the_results": {"notes": ["Every transition is moved up by 0.49 eV, which makes the least direct gap 1.18 eV, as in HSE06. That is also its band gap, to within 0.02 eV.", "The transition across r²SCAN+rVV10's least direct gap is forbidden or nearly so: its Kane energy 2|p|²/m is under 0.01 eV. No transition at that point up to 3.0 eV higher has a mean Kane energy of 1 eV. But absorption is strong just above that gap, so the transition across the least direct gap doesn't describe the edge.", "Some polarisation reaches 1 per μm at 1.18 eV, and at 1.59 eV all of them do, a spread of 0.41 eV. The first polarisation lies at 33° from c and the last along b, 90° apart.", "Up to 8 eV, the mean ε₂, smoothed by 0.1 eV, has 6 peaks, of which the lowest in energy and the most prominent are 16 at 1.3 eV, 3.9 at 4.8 eV, 3.6 at 5.9 eV and 4.3 at 7.2 eV.", "Light of 589 nm lies above the direct gap, so the index there is the real part of a complex one, which we haven't tested and which can change fast with the wavelength. The mean index rises by 0.7066 from 656 to 486 nm, for an Abbe number of 0.8, which doesn't count, since the crystal absorbs at or near those wavelengths.", "The mean indices, the absorption, its onsets and the efficiency are from n and k averaged over the three principal polarisations, whose permittivities are the eigenvalues of the complex tensor. The electronic permittivity is the mean of those eigenvalues in the static limit, and so needn't be the mean index squared. At 589 nm the three polarisations have indices of 0.14, 2.26 and 2.31, and coefficients 4πk/λ of 33, 1.6 and 1.8 per μm. The onsets that are given for single polarisations are for linear ones, which needn't be these. Where the polarisations differ much, a real film or powder can be far from their mean, depending on its grains' size and orientation. For the first polarisation, ε₁ is negative, and a flat face would reflect 84% of the light, so the coefficient says how fast light dies away inside the crystal, and not how much of a beam is absorbed. Strong transitions at lower photon energies push at least one polarisation's ε₁ near or below zero there. Local fields and those transitions' lifetimes would move and weaken that resonance, so the values at this wavelength are only rough.", "Sunlight (AM1.5G) offers 41.9 mA/cm² above the band gap of 1.16 eV, of which a film 500 nm thick on a mirror, with no reflection at its front, absorbs 41.0. With only the radiative loss of a perfect absorber with that gap, a film's efficiency would be 32.8%.", "In a magnet one shift for all transitions is crude, and those within an ion's own shell, which colour many such crystals, are missing. Local fields would lower the index and the absorption most for light polarised perpendicular to its chains. With Pu, spin–orbit coupling could lower the edge by anything from almost nothing to about 1.2 eV, and no value from this spectrum is corrected for that. If p, d or f levels of Pt and Pu form a band edge, spin–orbit coupling mixes them, which can brighten a weak or forbidden transition, though not one that parity forbids, and can shrink the spread between polarisations. r²SCAN+rVV10 misplaces the f levels of Pu, so the transitions from or to them are unreliable.", "The remaining notes are on the crystal's structure and ground state.", "The ground state's moments on plutonium are the spins alone, without the orbital moments that spin–orbit coupling brings. The real moments on plutonium, and their order, may be quite different, or they may vanish."]}, "run_times": {"this_property": ["HSE06 single point with band energies, 2 runs (16 atoms, 18 k-points, bands at 8 k-points, spin-polarised): 18 to 19 min each on 16 vCPUs (Intel Xeon).", "PBEsol+U single point, 2 runs (16 atoms, 9 k-points, spin-polarised): 15 to 42 s each on 4 vCPUs (Intel Xeon).", "PBEsol+U search for the lowest filling of the orbitals (16 atoms, 9 k-points, spin-polarised, light settings): 2.1 min on 4 vCPUs (Intel Xeon).", "r²SCAN+rVV10 single point with independent-particle optics, 2 runs (16 atoms, 96 k-points, spin-polarised): 97 s (1 k-point for the optics, 60 empty bands) and 13 min (121 empty bands, k·p interpolation between the k-points) on 16 vCPUs (Intel Xeon).", "Together these used 14 vCPU-hours."]}}